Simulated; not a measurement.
{"formula": "V6Mo5Rh", "space_group": "Immm", "property": "relaxed structure and formation energy", "method": {"name": "r²SCAN", "program": "dft", "known_error": "On alloys and other crystals with few anions or none in our tests, it missed measured formation enthalpies by 0.05 eV per atom and volumes by 1.5% on average. Its competing phases and elements may have used any of our builds. Put on one zero, their energies agreed within 0.13 meV per atom in nine of ten, but about one magnetic run in fifty ended in another state."}, "notes": ["A learned potential took the relaxation's first steps, and DFT finished it. No distortion of lower symmetry was looked for, except any that an order of spins or orbitals brings, so the crystal may be unstable against one.", "The hull is built from a list of measured and predicted phases of these elements, in the same method. Most of those were relaxed by a learned potential and then loosely by DFT, which in a few left the potential's cell as it was.", "In our tests the cohesive energies of 22 transition metals missed by 0.4 eV per atom on average, and a compound carries its elements' errors in proportion.", "The states at the Fermi level are averaged over about 0.1 eV.", "A label such as V1 counts that element's sites, in the structure's order.", "The formation energy is relative to bcc V, bcc Mo and fcc Rh.", "Our list of phases has no other structure of this formula, so none was compared."], "structure": {"cell": {"a": 4.31, "b": 6.085, "c": 12.93}, "sites": [["V", "4g", 0, 0.2461, 0], ["V", "8l", 0, 0.2519, 0.3324], ["Mo", "2b", 0, 0.5, 0.5], ["Mo", "4i", 0, 0, 0.1671], ["Mo", "4j", 0.5, 0, 0.3361], ["Rh", "2c", 0.5, 0.5, 0]], "relaxed_in": "r²SCAN", "before_relaxation": {"source": "a calculated one from the Alexandria database", "space_group": "Immm", "cell": {"a": 4.327, "b": 6.114, "c": 13.045}, "sites": [["V", "4g", 0, 0.2451, 0], ["V", "8l", 0, 0.252, 0.3322], ["Mo", "2b", 0, 0.5, 0.5], ["Mo", "4i", 0, 0, 0.1674], ["Mo", "4j", 0.5, 0, 0.3362], ["Rh", "2c", 0.5, 0.5, 0]]}}, "values": {"formation_energy_eV_per_atom": -0.216, "energy_above_hull_meV_per_atom": 0, "cohesive_energy_eV_per_atom": 5.35, "band_gap_eV": 0.0, "states_at_fermi_level_per_eV_per_atom": 0.54, "unenhanced_sommerfeld_coefficient_mJ_per_K2_per_mol_of_atoms": 1.28, "density_g_per_cm3": 8.7, "volume_Å3_per_atom": 14.13, "magnetic_order": "none", "dimensions_of_bonding": 3, "is_polar": false, "nearest_neighbours_Å": {"V–Mo": 2.62, "V–Rh": 2.65}, "neighbours": {"V1": "6 Mo (4 at 2.62 and 2 at 2.63 Å), 2 Rh at 2.65 Å and 6 V (1 at 2.99, 4 at 3.06 and 1 at 3.09 Å)", "V2": "7 Mo (3 at 2.63, 1 at 2.64 and 3 at 2.65 Å), 1 Rh at 2.65 Å and 6 V at 3.02 to 3.07 Å", "Mo1": "8 V (4 at 2.62 and 4 at 2.64 Å), 2 Rh at 3.04 Å and 4 Mo at 3.05 Å", "Mo2": "8 V at 2.63 Å and 6 Mo (2 at 3.04, 2 at 3.05 and 2 at 3.07 Å)", "Mo3": "8 V (2 at 2.62 and 6 at 2.65 Å), 2 Rh at 3.02 Å and 4 Mo (2 at 3.04 and 2 at 3.07 Å)", "Rh": "8 V at 2.65 Å and 6 Mo (4 at 3.02 and 2 at 3.04 Å)"}, "lowest_mixture_of_other_formulas": [{"formula": "V2Mo3", "space_group": "R-3m", "share_of_atoms": 0.417, "formation_energy_eV_per_atom": -0.137, "structure_is_from": "Alexandria"}, {"formula": "V3Rh", "space_group": "Pm-3n", "share_of_atoms": 0.333, "formation_energy_eV_per_atom": -0.365, "structure_is_from": "the Materials Project"}, {"formula": "VMo2", "space_group": "I4/mmm", "share_of_atoms": 0.25, "formation_energy_eV_per_atom": -0.131, "structure_is_from": "Alexandria"}], "energy_above_that_mixture_meV_per_atom": -4}, "notes_on_the_results": {"notes": ["The relaxed crystal is itself among the listed phases, one from Alexandria.", "No lower state came from starting with parallel or opposed spins."]}, "run_times": {"relaxation_and_ground_state": ["The learned potential PET-OMat, first guess at the structure, which DFT may not use (12 atoms): 12 s on 4 vCPUs (AMD EPYC).", "r²SCAN single point, 8 runs (12 atoms): from 11 s (192 k-points, light settings) to 34 s (192 k-points, spin-polarised, light settings) on 4 vCPUs (AMD EPYC), summing to 2.8 min.", "r²SCAN single point, 3 runs: from 12 s (12 atoms, 192 k-points, spin-polarised, light settings) to 21 s (24 atoms, 96 k-points, spin-polarised, light settings) on 16 vCPUs (AMD EPYC), summing to 45 s.", "r²SCAN relaxation, 2 runs (12 atoms): 13 s (240 k-points, 5 steps) and 17 s (540 k-points, 4 steps) on 16 vCPUs (AMD EPYC).", "r²SCAN single point with band energies (12 atoms, 243 k-points, bands at 220 k-points): 14 s on 16 vCPUs (AMD EPYC).", "Together these used 36 vCPU-minutes."]}}